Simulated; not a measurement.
{"formula": "BaMnNiP2", "space_group": "I-4m2", "property": "magnetic ground state among collinear orders", "method": {"name": "r²SCAN", "program": "dft", "known_error": "On metals of V to Ni other than oxides and halides in our tests, it told rightly whether a magnet has a net moment or is an antiferromagnet in 82 of 96, made strong magnets' net moments 14% too large on average, and gave moments to 13 of 22 that have no magnetic order. Its competing phases and elements may have used any of our builds. Put on one zero, their energies agreed within 0.13 meV per atom in nine of ten, but about one magnetic run in fifty ended in another state."}, "notes": ["The moments are spins alone, and a site's is that within a sphere whose radius is about 0.4 of its atom's shortest bond.", "The polarisation is averaged over about 0.1 eV.", "r²SCAN can give a metal moments that are too large, or that the real one lacks, and can choose the wrong order."], "caution": "Some of these results are doubtful; see the notes after them.", "structure": {"cell": {"a": 3.93, "c": 12.578}, "sites": [["Ba", "2a", 0, 0, 0], ["Mn", "2c", 0, 0.5, 0.25], ["Ni", "2d", 0, 0.5, 0.75], ["P", "4e", 0, 0, 0.3469]], "relaxed_in": "r²SCAN", "starting_structure": "a calculated one from the Alexandria database"}, "values": {"magnetic_order": "ferrimagnetic", "kind_of_order_is_decided_in_this_method": true, "net_moment_μB_per_formula_unit": 3.0, "magnetisation_T": 0.36, "site_moments_μB": {"Mn": 3.21, "Ni": -0.31, "P": -0.1}, "spin_polarisation_at_fermi_level_percent": 99, "whole_band_gap_of_the_insulating_spin_eV": 0.29, "list_of_orders": [{"order": "parallel spins on Mn with Ni opposed", "energy_meV_per_magnetic_atom": 0}, {"order": "spins opposed in none of the Mn–Mn pairs at 3.93 Å and half at 6.88 Å", "energy_meV_per_magnetic_atom": 12.5}, {"order": "spins opposed in none of the Mn–Mn pairs at 3.93 Å and all at 6.88 Å", "energy_meV_per_magnetic_atom": 33}, {"order": "spins opposed in half of the Mn–Mn pairs at 3.93 Å and half at 6.88 Å", "energy_meV_per_magnetic_atom": 71}, {"order": "spins opposed in all of the Mn–Mn pairs at 3.93 Å and half at 6.88 Å", "energy_meV_per_magnetic_atom": 112}]}, "ground_state": {"method": "r²SCAN", "program": "dft", "energy_above_hull_meV_per_atom": 42}, "notes_on_the_results": {"notes": ["By their coarse meshes of k-points, the list's energies can be several meV off.", "This is the lowest state found from six collinear starts. The list's distances and energies, per Mn, are from rougher runs with fewer k-points, on the structure relaxed from parallel spins. With the two compared states relaxed and with the full k-points, the best other state of short period whose large spins aren't parallel (spins opposed in none of the pairs at 3.93 Å and all at 6.88 Å) lies 37 meV per Mn higher. An order that turns over less often, as with two layers up and two down, or unevenly, as with one spin in four, lies closer to parallel spins, at +14.8 meV per Mn with the full k-points, but isn't counted as the best other state.", "It is a half-metal, with its gap in the minority spin."]}}